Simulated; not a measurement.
{"formula": "SrCe2S4", "space_group": "I-42d", "property": "refractive index and optical absorption", "method": {"name": "r²SCAN by independent particles, moved to HSE06's gap, without excitons, local fields, phonons or spin–orbit coupling", "program": "dft", "known_error": "We have no test on magnets, and in our tests on 54 other crystals with direct gaps over 1.2 eV, it missed the refractive index measured below the gap by 3% on average."}, "notes": ["Spin–orbit coupling, which is left out, splits a partly filled f shell, and may change the gap and this spectrum markedly.", "The onsets share the error of HSE06's gap. We have no test on such magnets, and in our tests on 44 magnetic insulators of 3d metals HSE06 missed the measured gap by 0.7 eV on average.", "The remaining notes are on the crystal's structure and ground state.", "r²SCAN leaves the 4f electron of trivalent Ce at the Fermi level, which can make an insulator a metal. A partly filled 4f shell has several states in r²SCAN, and a calculation can end in one that is up to 0.1 eV per atom above the lowest.", "r²SCAN can choose the wrong magnetic order, or give one to a crystal that really has none."], "caution": "Some of these results are doubtful; see the notes after them.", "structure": {"cell": {"a": 8.765, "c": 8.717}, "sites": [["Sr", "4a", 0, 0, 0], ["Ce", "8d", 0.3727, 0.25, 0.125], ["S", "16e", 0.0739, 0.1746, 0.3092]], "relaxed_in": "r²SCAN", "starting_structure": "a calculated one from the Materials Project"}, "values": {"refractive_index_at_long_wavelengths": 2.32, "electronic_permittivity": 5.39, "refractive_index_at_589_nm": 2.4, "refractive_index_at_589_nm_by_polarisation": {"across c": 2.4, "along c": 2.41}, "birefringence_at_long_wavelengths": 0.012, "birefringence_at_589_nm": 0.012, "abbe_number": 22, "onset_of_direct_absorption_at_1_per_μm_eV": 3.14, "onset_above_band_gap_eV": 0.01, "onset_of_direct_absorption_at_10_per_μm_eV": 4.66, "direct_absorption_at_589_nm_per_μm": 0, "efficiency_of_an_ideal_solar_cell_0.5_μm_thick_by_direct_absorption_percent": 2.4}, "ground_state": {"method": "r²SCAN", "program": "dft", "energy_above_hull_meV_per_atom": 0, "magnetic_order": "antiferromagnetic", "kind_of_order_is_decided_in_this_method": false}, "notes_on_the_results": {"notes": ["Every transition is moved up by 2.18 eV, which makes the least direct gap 3.13 eV, as in HSE06. That is also its band gap.", "The transition across r²SCAN's least direct gap is forbidden or nearly so: its Kane energy 2|p|²/m is under 0.01 eV. The first transition at that point whose mean Kane energy is 1 eV or more lies 2.48 eV higher.", "The polarisations' onsets lie close together: their spread, from where one reaches 1 per μm to where all do, is 0.02 eV.", "Up to 10 eV, the mean ε₂, smoothed by 0.1 eV, has peaks of 0.38 at 3.2 eV, 0.54 at 3.8 eV, 8.1 at 6.5 eV and 9.1 at 8.5 eV.", "Sunlight (AM1.5G) offers 1.2 mA/cm² above the band gap of 3.13 eV, of which a film 500 nm thick on a mirror, with no reflection at its front, absorbs 0.9. With only the radiative loss of a perfect absorber with that gap, a film's efficiency would be 2.4%. That is as uncertain as the absorption near the edge.", "The shift exceeds the gap that it corrects, so the strength of the absorption near the edge is uncertain. Where that absorption is strong, the index is uncertain too, even at long wavelengths. In a magnet one shift for all transitions is crude, and those within an ion's own shell, which colour many such crystals, are missing. r²SCAN misplaces the f levels of Ce, so the transitions from or to them are unreliable.", "The order of its spins splits polarisations that the given structure makes alike, so the spread of the onsets is unsure, and the birefringence may owe something to that order.", "The remaining notes are on the crystal's structure and ground state.", "The magnetic order is undecided, since the states that were compared may fill their orbitals differently.", "Beside the open 4f shell of trivalent Ce, the gap in r²SCAN usually opens at the 4f levels, and one of this size was typically a third of HSE06's in our tests."]}, "run_times": {"this_property": ["HSE06 single point with band energies, with its SCF unconverged, 2 runs (28 atoms, 16 k-points, bands at 5 k-points, spin-polarised): 4.1 to 6.1 min each on 32 vCPUs (Intel Xeon).", "PBEsol+U single point, with its SCF unconverged, 2 runs (28 atoms, 4 k-points, spin-polarised): 12 to 24 min each on 4 vCPUs (Intel Xeon).", "PBEsol+U single point (28 atoms, 4 k-points, spin-polarised): 8.9 min on 16 vCPUs (Intel Xeon).", "PBEsol+U single point (28 atoms, 4 k-points, spin-polarised): 49 s on 4 vCPUs (Intel Xeon).", "PBEsol+U search for the lowest filling of the orbitals (28 atoms, 4 k-points, spin-polarised, light settings): 2.8 min on 4 vCPUs (Intel Xeon).", "HSE06 single point with band energies (28 atoms, 16 k-points, bands at 5 k-points, spin-polarised): 22 min on 32 vCPUs (Intel Xeon).", "r²SCAN single point with independent-particle optics, with its SCF unconverged, 3 runs (28 atoms, 96 k-points, spin-polarised): from 11 min (1 k-point for the optics, 157 empty bands) to 25 min (239 empty bands) on 16 vCPUs (Intel Xeon), summing to 58 min.", "r²SCAN single point with independent-particle optics, 2 runs (28 atoms, 96 k-points, spin-polarised): 19 min (1 k-point for the optics, 157 empty bands) and 3.1 h (239 empty bands, k·p interpolation between the k-points) on 32 vCPUs (Intel Xeon).", "Together these used 147 vCPU-hours."]}}